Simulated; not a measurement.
{"formula": "ZrNi15Ge4", "space_group": "P4/mmm", "property": "optical response and colour of a metal", "method": {"name": "r²SCAN", "program": "dft", "known_error": "In our tests on 21 metals, its reflectance near 633 nm missed the measured one by 4 percentage points in the median, but by 19 to 28 in copper, TiN and AuAl₂, and in an earlier test by 38 in VN."}, "notes": ["The spectrum is that of independent particles, without local fields or spin–orbit coupling. The free electrons' damping isn't calculated, but taken as 0.1 eV. The transitions between bands are smeared by 0.1 eV, and their lifetimes, which would smooth peaks and dips, are left out.", "A reflectance is a flat surface's at normal incidence, and the colour is that of its mirror reflection in daylight. They and ε are means over polarisations. The film is free-standing and has that mean ε, and the sunlight is AM1.5G. The sphere is far smaller than the wavelength, and a value for a range is a mean over photon energy.", "The lowest plasmon is taken as the first energy at which ε₁ rises through zero with an ε₂ under 2, or under 5 if that zero is sharp. The strongest peak of energy loss can lie far higher. Over 8 eV ε₁ often grazes zero, so the plasmon can be many eV wide, and another zero could have counted. Its energy hasn't been tested against measurement."], "values": {"unscreened_plasma_energy_of_free_electrons_eV": 1.8, "least_unscreened_plasma_energy_over_polarisations_eV": 1.23, "polarisation_of_plasmon_and_onset": "across c", "lowest_plasmon_eV": 17.79, "interband_onset_eV": null, "reflectance_percent": {"450 nm": 53, "550 nm": 64, "633 nm": 68, "650 nm": 69}, "permittivity_at_633_nm": {"ε1": -13, "ε2": 27}, "interband_ε2": {"0.5 eV": 39, "0.75 eV": 60, "1 eV": 53, "1.25 eV": 64, "1.5 eV": 53, "2 eV": 26, "3 eV": 13, "5 eV": 8.6}, "plasmonic_quality_−ε1/ε2_at_633_nm": 0.47, "colour_CIELAB": {"L*": 84, "a*": 0, "b*": 9, "C*": 9}, "sunlight_absorbed_by_an_opaque_piece_percent": 36, "daylight_through_a_10_nm_film_percent": 20, "width_of_hyperbolic_range_eV": 0.0, "absorption_of_a_small_sphere_in_water_um2_per_um3": {"400 to 700 nm": 16, "700 to 1350 nm": 2.5}, "mean_interband_ε2_from_800_to_2500_nm": 56}, "structure": {"cell": {"a": 3.584, "c": 17.724}, "sites": [["Zr", "1a", 0, 0, 0], ["Ni", "1c", 0.5, 0.5, 0], ["Ni", "2e", 0, 0.5, 0.5], ["Ni", "2h", 0.5, 0.5, 0.2064], ["Ni", "2h", 0.5, 0.5, 0.4018], ["Ni", "4i", 0, 0.5, 0.1085], ["Ni", "4i", 0, 0.5, 0.3037], ["Ge", "2g", 0, 0, 0.2059], ["Ge", "2g", 0, 0, 0.4021]], "relaxed_in": "r²SCAN", "starting_structure": "a calculated one from the Alexandria database"}, "ground_state": {"method": "r²SCAN", "program": "dft", "energy_above_hull_meV_per_atom": 18, "magnetic_order": "none"}, "notes_on_the_results": {"notes": ["The free electrons' plasma energy is 1.80 eV (2.0 across c and 1.2 along c). The plasmon is given for light polarised across c, where the crystal conducts best. That polarisation's ε₁ first rises through zero at 0.21 eV, but with an ε₂ of 61 that is too damped to count as a plasmon. The lowest zero that is sharp, or has little loss, is the plasmon at 17.79 eV.", "Up to 8 eV, the mean ε₂ of the transitions between bands has a local peak of 66 at 1.3 eV. For light polarised across c, the ε₂ of the transitions between bands is already over 1 at 0.3 eV, the lowest energy that is looked at, so no onset is given. A clear window, in which it stays under 1 just above the plasmon, is looked for only where the plasmon lies under 5 eV.", "At 633 nm, depending on the polarisation, it reflects 67% across c and 70% along c, a contrast of 3 points.", "The absorption of a small sphere of it in water has no strong, clear peak between 0.5 and 5 eV, but rises to 58 μm² per μm³ by 5 eV. The sphere's plasmon needs ε₁ near −3.5 and a small ε₂.", "From 3.54 eV to 3.80 eV, ε₁ is negative for one polarisation and positive for another, and that is the widest of several such stretches. But to count as hyperbolic it has to be larger in size than ε₂ in both, and no such range is 0.05 eV wide. Within that stretch it comes nearest at 3.68 eV, where ε is −1.4 + 11i across c and 0.88 + 11i along c."]}, "run_times": {"this_property": ["r²SCAN single point with independent-particle optics (20 atoms, 288 k-points, 328 bands, k·p interpolation between the k-points): 12 min on 4 vCPUs (Intel Xeon)."]}}